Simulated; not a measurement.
{"formula": "Cu2BeSnS4", "space_group": "I-42m", "property": "point defect", "of": {"defect": "Li on Be's site"}, "method": {"name": "HSE06 supercell at one k-point, with the atoms held where r²SCAN left them after a search in PBEsol, and corrected for its size", "program": "VASP 6.6.1, with our DFT code for the band gap and the permittivities, our DFT code for the step to the valence-band top, and pydefect 0.10.1 for the correction", "known_error": "Only two deep acceptors' levels were checked, which were 0.06 and 0.13 eV deeper than measured. Any check of this hybrid's levels against measurement, here or in the notes, used r²SCAN's step from the supercell's highest filled level to the valence-band top. None was repeated with the hybrid's own step, which is used here. That step is calculated in our DFT code, and is taken to be the same in VASP."}, "notes": ["Charges from +1 to −1 were calculated, in a supercell of 48 atoms whose images lie 9.9 Å apart. There, at one mean-value k-point, away from Γ, VASP relaxed eight defect structures with PBEsol, and then, with r²SCAN, the best at each charge that the defect held. A relaxation stops, often at its first step in the second functional, once it is predicted to gain under 4 meV more in the first or 8 meV in the second, and that gain is counted. One that runs out of steps may have up to 50 meV left. The size correction (after Kumagai and Oba) uses a static permittivity of 9.6 to 10.8 by axis, from our DFT code's perturbation theory with r²SCAN. That functional gives this crystal a direct gap of only 0.34 eV, so the permittivity is a rough one, from a coarse k-mesh that avoids the points of high symmetry.", "Only the nearest neighbours are listed, so longer bonds may be left out.", "The remaining notes are on the crystal's structure and ground state.", "r²SCAN puts Cu's and Ag's filled d levels too high, so such a compound's gap is typically 0.6 to 1.1 eV too narrow, and can close."], "caution": "Some of these results are doubtful; see the notes after them.", "values": {"host_band_gap_eV": 1.16, "stable_charges": [0, -1], "transition_levels": [{"charges": "0/-1", "above_valence_band_eV": null, "below_conduction_band_eV": null}]}, "structure": {"cell": {"a": 5.23, "c": 10.712}, "sites": [["Cu", "4d", 0, 0.5, 0.25], ["Be", "2a", 0, 0, 0], ["Sn", "2b", 0, 0, 0.5], ["S", "8i", 0.2243, 0.2243, 0.1255]], "relaxed_in": "r²SCAN", "starting_structure": "a calculated one, made by putting other elements into a structure from the Materials Project or the Crystallography Open Database and relaxing it with the learned potential PET-OMat"}, "ground_state": {"method": "r²SCAN", "program": "our DFT code", "energy_above_hull_meV_per_atom": 26, "magnetic_order": "none"}, "notes_on_the_results": {"notes": ["VASP then ran HSE06 on two of the defect's structures and on the perfect cell, with the atoms held. Those are the states that were stable in r²SCAN or might become so, and the hybrid hasn't tested any other charge. The valence-band top is the perfect cell's highest level, moved by HSE06's own step from its k-point to the true top, and the gap of 1.2 eV is HSE06's by our DFT code. These values leave out spin–orbit coupling, which hardly changes the ground state's gap. The step from the perfect cell's highest filled level to the valence-band top is 0.36 eV, by two HSE06 runs in our DFT code on r²SCAN's structures: the perfect supercell at its one k-point, and the crystal's own cell on a k-mesh. Having only one k-point shifts that level, usually downwards through the exact exchange, and counting the step from it cancels that error.", "A carrier that is widely spread in r²SCAN isn't shown to be localised in the hybrid. In so small a cell its exchange with itself and the size correction then make its level too deep, so that isn't settled. In our tests such acceptors came out 0.15 to 0.35 eV deeper than measured.", "As the Fermi level rises through the gap, the defect's charge goes from 0 to −1. (0/−1) isn't settled, and came out 0.09 eV above the valence-band top and 1.07 eV below the conduction-band bottom. No positive state was found to be stable in the gap.", "Counting from the valence-band top, the study from r²SCAN's energies, in the same gap, has (0/−1) not settled.", "At a charge of −1, it has 4 S at 2.33 Å, where Be had 4 S at 2.13 Å. At a charge of 0, with one unpaired electron and 78% of the atoms' spin on four Cu and four S, it has 4 S at 2.34 Å, where Be had 4 S at 2.13 Å."]}, "run_times": {"this_property": ["Our DFT code, HSE06 single point with band energies (8 atoms, 5×5×5 k-mesh, bands at 1 k-point): 39 s on 16 vCPUs (AMD EPYC).", "Our DFT code, r²SCAN single point with band energies (8 atoms, 147 k-points, bands at 4 k-points): 9 s on 4 vCPUs (AMD EPYC).", "Our DFT code, r²SCAN DFPT permittivity and Born charges with their ground state (8 atoms, 75 k-points): 4.8 min on 4 vCPUs (AMD EPYC).", "Our DFT code, r²SCAN DFPT Γ-point phonons with their ground state (8 atoms, 75 k-points): 15 min on 4 vCPUs (AMD EPYC).", "pydefect, finite-size charge corrections, 14 runs: 2 to 3 s each on 4 vCPUs (AMD EPYC), summing to 29 s.", "Our DFT code, HSE06 single point of the perfect supercell for the step to the valence-band top (48 atoms, 1 k-point): 19 s on 16 vCPUs (Intel Xeon).", "Our DFT code, HSE06 single point with band edges for the step to the valence-band top (8 atoms, 180 k-points): 10 s on 16 vCPUs (Intel Xeon).", "Its runs, timed or not, include those on the perfect crystal, and the semilocal search for the defect's structures."]}}